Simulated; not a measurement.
{"material": "amorphous P₀.₉Al₀.₁O₂.₄ on GaN", "family": "amorphous insulators on GaN and silicon carbide", "design": {"channel": "GaN", "host": "P", "guest": "Al", "share": 0.1, "nitrogen": 0}, "what": "one cell of amorphous P₀.₉Al₀.₁O₂.₄", "formula": "Al3O77P29", "method": "Quenched from the melt with the learned potential PET-MAD, which also gave the vibrations, and relaxed with its cell in r²SCAN (our DFT code). The gap with vibrations is from one snapshot, so its difference from the gap at rest is noisy. A gap is at Γ. It passes over one filled level for every 20 anions, and up to as many empty ones that are spread over fewer than ten atoms. The optical permittivity is from r²SCAN in VASP.", "check_against_measurements": {"summary": "Barriers for holes were compared with 18 photoemission values from three groups, mostly of simple oxides on GaN. A change of insulator within one group's values was 0.63 eV off, against 1.03 eV for predicting no change, but among the metal oxides alone it was hardly better than predicting no change. Barriers for electrons failed the same check (1.6 eV off, no better than no change), and oxynitrides, the interface's own dipole and the other properties are unchecked.", "properties": {"barrier for holes": {"bar": "missed, with an error in a change of 0.63 eV, where 0.5 was allowed and predicting no change gives 1.03", "least_change_taken_as_resolved": "0.65 eV"}}, "failed": {"barrier for electrons": "an error in a change of 1.63 eV, against a bar of 0.50 and 1.60 for predicting no change"}}, "known_limit": "Against 12 measured cases on GaN and SiC, ten of this method's conduction edges were within about 0.8 eV, as often high as low. MgO's was about 3 eV too low, and that of an oxide of Al and Ti 1.5 eV too high. So a change in the barrier for electrons between insulators was no better than predicting none.", "caveats": ["By our own rule, a cell is partly crystallised if its cations' strongest Bragg peak is over half a perfect crystal's. Glassy ones have 0.15 to 0.4 of it, and some lie between.", "The hybrid's gaps of these glasses can miss those of real films by about 2 eV either way. Silica's is 9.9 eV against a measured 8.9 (Afanas'ev and Stesmans, 2000), and MgO's barriers on GaN are 2.3 eV for holes and 0.1 for electrons, against a measured 1.2 and 2.8 (Supardan and colleagues, 2019)."], "quench_ps": 14.1, "partly_crystallised": false, "density_g_cm3": 1.892, "optical_permittivity_zz": 1.94, "gap_ev": {"r2scan": 5.256, "hse06": 6.428, "dielectric_dependent_pbe0": 10.075, "dielectric_dependent_pbe0_with_vibrations": 9.275}, "cations": {"Al": {"anions_around": 4.333, "median_bond_angstrom": 1.751}, "P": {"anions_around": 3.966, "median_bond_angstrom": 1.575}}, "largest_force_left_ev_angstrom": 0.055, "structure_from_learned_potential": {"lattice_angstrom": [[12.674, 0.0, 0.0], [0.0, 12.674, 0.0], [0.0, 0.0, 12.674]], "sites_fractional": [["O", 0.4564, 0.7001, 0.6016], ["O", 0.0538, 0.6729, 0.7343], ["O", 0.1747, 0.2146, 0.4273], ["O", 0.5206, 0.7393, 0.7631], ["O", 0.2156, 0.7784, 0.0962], ["O", 0.5069, 0.5417, 0.7183], ["O", 0.8432, 0.6977, 0.4429], ["O", 0.0784, 0.4874, 0.6379], ["P", 0.0307, 0.548, 0.7215], ["O", 0.933, 0.9189, 0.2542], ["P", 0.5707, 0.9461, 0.1], ["O", 0.3135, 0.3601, 0.4675], ["O", 0.8997, 0.7546, 0.6213], ["P", 0.4407, 0.6506, 0.7181], ["P", 0.0385, 0.0727, 0.6819], ["O", 0.3284, 0.1847, 0.5583], ["P", 0.6258, 0.5118, 0.7474], ["O", 0.7209, 0.1187, 0.3226], ["O", 0.0921, 0.8235, 0.942], ["O", 0.1019, 0.5513, 0.2824], ["P", 0.4874, 0.2226, 0.3511], ["P", 0.1951, 0.8671, 0.0098], ["P", 0.22, 0.5578, 0.2393], ["O", 0.4582, 0.9456, 0.1187], ["O", 0.0787, 0.9788, 0.4287], ["O", 0.3678, 0.2001, 0.3719], ["P", 0.63, 0.0559, 0.2847], ["O", 0.2974, 0.2869, 0.7332], ["O", 0.76, 0.0342, 0.8897], ["O", 0.0414, 0.7211, 0.4783], ["Al", 0.8427, 0.1697, 0.3753], ["O", 0.0548, 0.3601, 0.2814], ["O", 0.9462, 0.4902, 0.396], ["O", 0.9071, 0.8763, 0.4727], ["O", 0.6291, 0.046, 0.1635], ["O", 0.9901, 0.0492, 0.7887], ["P", 0.8035, 0.6882, 0.3256], ["O", 0.0827, 0.778, 0.2419], ["O", 0.1513, 0.0814, 0.667], ["Al", 0.4987, 0.0171, 0.7029], ["O", 0.9793, 0.1849, 0.642], ["O", 0.2862, 0.497, 0.3268], ["O", 0.8007, 0.2727, 0.4582], ["P", 0.2815, 0.2384, 0.4575], ["P", 0.9767, 0.9845, 0.4792], ["P", 0.0474, 0.4609, 0.3526], ["Al", 0.8885, 0.0836, 0.8809], ["O", 0.9608, 0.8087, 0.0899], ["O", 0.5867, 0.0016, 0.8051], ["O", 0.4811, 0.2636, 0.6502], ["P", 0.2071, 0.7899, 0.2232], ["O", 0.2577, 0.8813, 0.2674], ["P", 0.6232, 0.8255, 0.2812], ["P", 0.5355, 0.7927, 0.6451], ["O", 0.7089, 0.4359, 0.5418], ["O", 0.7401, 0.7971, 0.3115], ["O", 0.8872, 0.7606, 0.8197], ["O", 0.9783, 0.9925, 0.6058], ["O", 0.92, 0.2176, 0.2763], ["O", 0.2474, 0.6793, 0.2629], ["O", 0.9055, 0.5775, 0.7121], ["O", 0.6233, 0.9435, 0.333], ["P", 0.9637, 0.306, 0.2063], ["P", 0.7568, 0.3325, 0.5517], ["O", 0.6752, 0.2465, 0.6052], ["O", 0.2891, 0.5501, 0.5232], ["O", 0.1392, 0.1731, 0.9708], ["O", 0.8379, 0.1889, 0.7834], ["O", 0.9863, 0.3235, 0.7763], ["O", 0.1101, 0.9445, 0.0712], ["O", 0.9048, 0.7154, 0.2529], ["P", 0.9676, 0.8165, 0.2172], ["O", 0.3372, 0.6378, 0.7636], ["O", 0.5237, 0.1046, 0.324], ["O", 0.1367, 0.4394, 0.4385], ["O", 0.538, 0.759, 0.3156], ["O", 0.0401, 0.4989, 0.8373], ["O", 0.6405, 0.7975, 0.5993], ["O", 0.894, 0.0667, 0.447], ["O", 0.6958, 0.6016, 0.7585], ["P", 0.5635, 0.207, 0.581], ["O", 0.3916, 0.1028, 0.7229], ["O", 0.2373, 0.5242, 0.1322], ["P", 0.9364, 0.7596, 0.5017], ["O", 0.9341, 0.9622, 0.9648], ["P", 0.6416, 0.0465, 0.9042], ["O", 0.5417, 0.2418, 0.4638], ["O", 0.9364, 0.179, 0.9725], ["O", 0.0407, 0.2456, 0.128], ["O", 0.0399, 0.35, 0.9624], ["O", 0.6361, 0.3991, 0.7639], ["P", 0.3615, 0.2102, 0.6795], ["P", 0.9274, 0.7017, 0.7309], ["P", 0.0435, 0.2262, 0.0036], ["P", 0.0116, 0.8911, 0.0113], ["O", 0.7476, 0.5944, 0.2958], ["P", 0.9686, 0.4018, 0.8772], ["O", 0.6217, 0.9459, 0.9912], ["O", 0.5158, 0.3023, 0.2755], ["O", 0.5978, 0.1429, 0.9491], ["O", 0.6339, 0.8515, 0.1586], ["O", 0.2839, 0.906, 0.9514], ["O", 0.8925, 0.3823, 0.1598], ["P", 0.9075, 0.2526, 0.7142], ["O", 0.8592, 0.4259, 0.8978], ["O", 0.4709, 0.895, 0.6489], ["P", 0.2567, 0.4712, 0.4482], ["O", 0.8471, 0.3307, 0.6404], ["O", 0.5604, 0.0898, 0.5947]]}, "structure_after_r2scan": {"lattice_angstrom": [[11.956, -0.196, -0.163], [-0.196, 12.805, 0.297], [-0.163, 0.297, 12.691]], "sites_fractional": [["O", 0.4251, 0.7201, 0.5837], ["O", 0.076, 0.672, 0.7427], ["O", 0.1408, 0.2215, 0.4389], ["O", 0.5136, 0.7297, 0.742], ["O", 0.2368, 0.7886, 0.1044], ["O", 0.5033, 0.547, 0.6702], ["O", 0.8381, 0.6954, 0.4562], ["O", 0.1236, 0.5015, 0.6383], ["P", 0.0671, 0.5487, 0.7216], ["O", 0.9493, 0.9167, 0.265], ["P", 0.5499, 0.9511, 0.1122], ["O", 0.3096, 0.3525, 0.4604], ["O", 0.9096, 0.7491, 0.6315], ["P", 0.4273, 0.6456, 0.6897], ["P", 0.035, 0.0713, 0.6899], ["O", 0.3117, 0.1821, 0.5621], ["P", 0.6324, 0.5252, 0.6903], ["O", 0.7102, 0.1237, 0.3318], ["O", 0.0918, 0.8255, 0.9536], ["O", 0.1071, 0.5519, 0.26], ["P", 0.4647, 0.2154, 0.3502], ["P", 0.2063, 0.8728, 0.0137], ["P", 0.2351, 0.561, 0.2267], ["O", 0.431, 0.9562, 0.1264], ["O", 0.0953, 0.9785, 0.4528], ["O", 0.3386, 0.1885, 0.3747], ["P", 0.6159, 0.0568, 0.2934], ["O", 0.2817, 0.2936, 0.7242], ["O", 0.7497, 0.0426, 0.9037], ["O", 0.0496, 0.7223, 0.4837], ["Al", 0.8463, 0.1691, 0.3759], ["O", 0.0615, 0.3617, 0.2775], ["O", 0.9376, 0.4921, 0.3696], ["O", 0.9089, 0.8735, 0.4816], ["O", 0.6185, 0.0473, 0.1728], ["O", 0.9828, 0.0465, 0.7957], ["P", 0.7938, 0.6912, 0.3385], ["O", 0.0955, 0.772, 0.2473], ["O", 0.1552, 0.0775, 0.6804], ["Al", 0.4763, 0.0181, 0.7137], ["O", 0.9794, 0.1838, 0.6466], ["O", 0.2967, 0.4885, 0.3135], ["O", 0.8164, 0.2667, 0.4614], ["P", 0.2591, 0.2352, 0.4603], ["P", 0.9819, 0.9823, 0.4887], ["P", 0.0471, 0.4654, 0.3363], ["Al", 0.8864, 0.088, 0.8889], ["O", 0.9583, 0.8102, 0.1026], ["O", 0.5698, 0.9981, 0.8167], ["O", 0.475, 0.2653, 0.6472], ["P", 0.2271, 0.7887, 0.2315], ["O", 0.2809, 0.874, 0.2843], ["P", 0.6073, 0.8283, 0.2991], ["P", 0.5081, 0.8089, 0.6357], ["O", 0.7106, 0.4273, 0.5179], ["O", 0.7335, 0.8014, 0.3223], ["O", 0.8881, 0.7224, 0.8274], ["O", 0.9701, 0.9938, 0.6139], ["O", 0.9184, 0.2172, 0.2692], ["O", 0.2685, 0.6759, 0.2638], ["O", 0.9311, 0.5619, 0.7064], ["O", 0.6124, 0.9449, 0.3455], ["P", 0.9715, 0.3036, 0.1982], ["P", 0.7627, 0.3286, 0.5438], ["O", 0.6757, 0.2423, 0.6001], ["O", 0.3196, 0.5427, 0.5055], ["O", 0.1639, 0.162, 0.9891], ["O", 0.8389, 0.197, 0.7905], ["O", 0.0069, 0.3229, 0.7729], ["O", 0.1209, 0.9466, 0.0756], ["O", 0.9029, 0.7169, 0.2685], ["P", 0.975, 0.8149, 0.229], ["O", 0.3253, 0.6149, 0.7425], ["O", 0.5018, 0.0998, 0.3259], ["O", 0.1367, 0.454, 0.4311], ["O", 0.5197, 0.7599, 0.3401], ["O", 0.0789, 0.4911, 0.8358], ["O", 0.6115, 0.8362, 0.5819], ["O", 0.8994, 0.061, 0.4413], ["O", 0.7063, 0.615, 0.6673], ["P", 0.5542, 0.2039, 0.5809], ["O", 0.3774, 0.1117, 0.7368], ["O", 0.257, 0.5411, 0.1186], ["P", 0.9407, 0.7576, 0.5109], ["O", 0.9293, 0.9618, 0.9735], ["P", 0.6239, 0.0474, 0.9146], ["O", 0.5279, 0.2332, 0.4615], ["O", 0.95, 0.1765, 0.9775], ["O", 0.0592, 0.2431, 0.1332], ["O", 0.0735, 0.3394, 0.9593], ["O", 0.6479, 0.4208, 0.7364], ["P", 0.3475, 0.2144, 0.6815], ["P", 0.9393, 0.683, 0.7363], ["P", 0.0656, 0.2196, 0.011], ["P", 0.0123, 0.8924, 0.0211], ["O", 0.7277, 0.6014, 0.3088], ["P", 0.9979, 0.3962, 0.8747], ["O", 0.6058, 0.9478, 0.0058], ["O", 0.4911, 0.297, 0.2725], ["O", 0.5748, 0.1403, 0.9534], ["O", 0.6084, 0.8541, 0.1753], ["O", 0.2935, 0.9109, 0.9452], ["O", 0.9023, 0.3767, 0.1379], ["P", 0.9142, 0.2561, 0.7167], ["O", 0.8843, 0.4209, 0.8965], ["O", 0.4348, 0.899, 0.6644], ["P", 0.2683, 0.4684, 0.4365], ["O", 0.8536, 0.3349, 0.639], ["O", 0.5457, 0.0884, 0.6041]]}, "run_times": ["r²SCAN and HSE06 on the channel's crystal in our DFT code (4 atoms): 11 s on 16 vCPUs (Intel Xeon).", "melt, quench and vibrations of the glass with PET-MAD, 6 runs (109 atoms): 1,980 to 2,245 s each on 4 vCPUs (AMD EPYC).", "r²SCAN relaxation of the glass in our DFT code, 6 runs (109 atoms): 402 to 866 s each on 16 vCPUs (AMD EPYC, Intel Xeon).", "levels of the glass in our DFT code, once with HSE06 and twice with dielectric-dependent PBE0, 6 runs (109 atoms): 242 to 1,075 s each on 16 vCPUs (AMD EPYC, Intel Xeon).", "melt and quench of the insulator on the channel with PET-MAD, 10 runs (293 atoms): 911 to 1,901 s each on 16 vCPUs (AMD EPYC, Intel Xeon).", "r²SCAN relaxation of the stack in our DFT code, 10 runs (383 atoms): 719 to 1,563 s each on 16 vCPUs (AMD EPYC, Intel Xeon)."]}